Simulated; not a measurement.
{"material": "P6₃/mmc Zn(0001) on C2/c Ta₆S(001)", "family": "joints between two conductors", "design": {"substrate": "Ta6S", "film": "Zn", "fit": 1}, "method": "One abrupt interface between two stoichiometric slabs in vacuum, at 0 K, with the film strained to the substrate. Indices are on the axes of each space group's standard setting. Each crystal was relaxed beforehand in r²SCAN+rVV10 in VASP. The learned potential PET-MAD ranked its faces and endings, and with D3 chose the arrangement, and but for magnetic metals and some other magnets set the film's thinning and inner displacements and each slab's far face, which DFT holds as they are. r²SCAN+rVV10 in our DFT code (PAW, 480 eV, dipole correction) relaxed up to 6 Å on each side of the interface, and the same atoms of each slab alone, for up to three pairs of endings. The values are those of the pair with the highest work of separation less the cost of its two cuts, which is the potential's less what the bare slabs gain in DFT.", "check_against_measurements": {"summary": "The works were compared with published values for 30 pairs. The 6 pairs of solid elements, whose values rest on estimated surface energies, were 0.27 J/m² off (root mean square), but the 24 of a metal on a carbide, nitride or boride, mostly measured as liquid drops and then raised by 28% (the median by which the solid metals' calculated surface energies exceed their liquids' measured surface tensions), were 1.3 J/m² too high on average, and their differences hardly beat predicting none (1.15 against 1.26 J/m²). The work functions of 41 faces, nearly all of elements, were 0.31 eV off, and 0.11 eV too low on average. Works between other compounds, and the distance, are unchecked. About a fifth of the library was added after this comparison: most of its magnets, ordered alloys and semimetals, every crystal of over 24 atoms, and those with Pr, Nd or a noble gas.", "properties": {"work of separation": {"bar": "missed, with an error in a change of 1.18 J/m², against a bar of 0.45 and 1.44 for predicting no change", "least_change_taken_as_resolved": "1.45 J/m²"}, "contact potential": {"bar": "missed, with an error in a change of 0.41 eV, against a bar of 0.30 and 0.82 for predicting no change", "least_change_taken_as_resolved": "0.45 eV"}}}, "warnings": ["Only those faces of Ta₆S that have small cells were tried, so it may have one of lower energy.", "Nothing tests how far the two crystals would react in time, or whether this interface could be grown. Other faces, endings or oxygen contents can give very different values."], "caution": "Some of these results are doubtful; see the notes after them.", "substrate": {"formula": "Ta6S", "space_group": "C2/c", "lattice_lengths_A": [14.161, 5.256, 14.791], "face": "(001)", "cells_in_the_ending": 1, "outer_planes_before_relaxing": "Ta, Ta₂ at 1.0 Å, Ta₂ at 1.9 Å, Ta₂ at 2.8 Å (the cut goes through a plane of Ta₂, and leaves it partly filled, with Ta)", "on_the_relaxed_bare_face": "each element's outermost atom lies at a depth of 0.0 Å for Ta and 4.4 Å for S", "bare_work_function_eV": 3.7}, "film": {"formula": "Zn", "space_group": "P6_3/mmc", "lattice_lengths_A": [2.628, 2.628, 4.727], "face": "(0001)", "cells_in_the_ending": 1, "outer_planes_before_relaxing": "Zn, Zn at 2.4 Å", "note": "The lattice lengths are the unstrained crystal's, and the bare levels the strained film's.", "bare_work_function_eV": 4.3}, "fit": "12 cells of Zn(0001) on 2 of Ta₆S(001), with [11-20] along [010], in 74.4 Å² and 116 atoms; the film is strained by +3.7% and +0.0% in the plane and −4.2% along its normal", "values": {"work_of_separation_J_per_m2": 3.84, "shortest_distance_across_A": 2.57, "contact_potential_eV": 0.59}, "standard_errors": {}, "definitions": {"work_of_separation_J_per_m2": "The energy to part the interface into two relaxed slabs, with the film still strained.", "shortest_distance_across_A": "The shortest distance between an atom of the substrate and one of the film.", "contact_potential_eV": "The film's work function less the substrate's, on the bare faces that join."}, "search": ["the learned potential PET-MAD, with D3's dispersion, relaxed 32 placings of 2 pairs of endings, and has a work of separation of 4.17 J/m² for this one", "Ta₆S ends, before relaxing and in one cell of its face, in Ta, Ta₂ at 1.0 Å, Ta₂ at 1.9 Å, Ta₂ at 2.8 Å (the cut goes through a plane of Ta₂, and leaves it partly filled, with Ta)", "Zn ends, before relaxing and in one cell of its face, in Zn, Zn at 2.4 Å"], "other_endings": [], "bonding": "shortest distance across 2.57 Å (Zn–Ta, the film's atom first); contacts within 1.17 times their covalent radii and 0.7 Å of both atoms' shortest: Zn–Ta 59.1 per nm² at 2.57–3.38 Å", "structure": {"cell_A": [[5.256, 0.0, 0.0], [0.0, 14.161, 0.0], [0.0, 0.0, 35.84]], "symbols": "Ta Ta S S Ta Ta Ta Ta Ta Ta Ta Ta Ta Ta Ta Ta S S Ta Ta Ta Ta Ta Ta Ta Ta Ta Ta Ta Ta S S Ta Ta Ta Ta Ta Ta Ta Ta Ta Ta Ta Ta S S Ta Ta Ta Ta Ta Ta Ta Ta Ta Ta Zn Zn Zn Zn Zn Zn Zn Zn Zn Zn Zn Zn Zn Zn Zn Zn Zn Zn Zn Zn Zn Zn Zn Zn Zn Zn Zn Zn Zn Zn Zn Zn Zn Zn Zn Zn Zn Zn Zn Zn Zn Zn Zn Zn Zn Zn Zn Zn Zn Zn Zn Zn Zn Zn Zn Zn Zn Zn Zn Zn", "substrate_atoms": 56, "positions_from_the_learned_potential_A": [[4.61, 0.22, 6.56], [2.28, 1.58, 7.38], [2.9, 5.12, 6.8], [4.88, 2.19, 7.81], [0.79, 5.46, 8.22], [3.47, 6.88, 8.77], [3.39, 3.84, 8.85], [3.47, 0.84, 9.78], [0.92, 2.87, 9.85], [4.76, 5.35, 10.78], [2.14, 5.42, 10.81], [0.95, 0.83, 11.64], [3.4, 2.9, 11.76], [0.77, 6.97, 12.68], [0.86, 3.84, 12.8], [3.46, 5.56, 13.43], [4.8, 1.77, 13.46], [0.57, 5.43, 14.54], [1.8, 1.7, 14.63], [4.42, 3.4, 15.24], [4.47, 0.3, 15.4], [1.86, 4.29, 16.32], [4.36, 6.42, 16.2], [3.12, 1.84, 17.33], [0.5, 1.87, 17.39], [4.43, 4.36, 18.05], [1.84, 6.37, 18.14], [1.82, 3.56, 19.26], [1.98, 7.3, 6.56], [4.91, 8.66, 7.38], [0.27, 12.2, 6.8], [2.25, 9.27, 7.81], [3.42, 12.54, 8.22], [0.84, 13.96, 8.77], [0.76, 10.92, 8.85], [0.85, 7.92, 9.78], [3.55, 9.95, 9.85], [2.14, 12.43, 10.78], [4.77, 12.5, 10.81], [3.58, 7.91, 11.64], [0.78, 9.98, 11.76], [3.4, 14.05, 12.68], [3.49, 10.92, 12.8], [0.83, 12.64, 13.43], [2.17, 8.86, 13.46], [3.2, 12.52, 14.55], [4.44, 8.79, 14.62], [1.8, 10.48, 15.25], [1.84, 7.38, 15.39], [4.5, 11.38, 16.33], [1.73, 13.49, 16.22], [0.51, 8.93, 17.34], [3.14, 8.96, 17.38], [1.82, 11.44, 18.07], [4.47, 13.43, 18.19], [4.48, 10.58, 19.3], [0.57, 7.72, 29.28], [1.89, 6.95, 26.96], [0.57, 7.72, 24.73], [1.85, 6.94, 22.41], [4.46, 6.96, 18.72], [1.88, 5.36, 29.28], [3.2, 4.59, 26.96], [1.89, 5.36, 24.73], [3.2, 4.48, 22.62], [0.52, 5.63, 20.41], [3.2, 7.72, 29.28], [4.51, 6.95, 26.96], [3.2, 7.72, 24.73], [4.49, 6.93, 22.39], [0.62, 8.22, 20.19], [4.51, 5.36, 29.28], [0.57, 4.59, 26.96], [4.51, 5.36, 24.73], [0.62, 4.44, 22.59], [3.12, 5.64, 20.42], [0.57, 3.0, 29.28], [1.89, 2.23, 26.96], [0.57, 3.0, 24.73], [1.96, 2.28, 22.02], [4.46, 3.41, 20.52], [1.88, 0.64, 29.28], [3.2, 14.03, 26.96], [1.89, 0.64, 24.73], [3.2, 14.09, 22.57], [1.83, 14.03, 18.76], [3.2, 3.0, 29.28], [4.51, 2.23, 26.96], [3.2, 3.0, 24.73], [4.56, 2.11, 22.63], [3.3, 1.21, 20.12], [4.51, 0.64, 29.28], [0.57, 14.03, 26.96], [4.51, 0.64, 24.73], [0.62, 14.08, 22.58], [0.49, 1.21, 20.25], [0.57, 12.44, 29.28], [1.89, 11.67, 26.96], [0.57, 12.44, 24.73], [1.87, 11.77, 22.61], [0.54, 12.64, 20.46], [1.88, 10.08, 29.28], [3.2, 9.31, 26.96], [1.89, 10.08, 24.73], [3.2, 9.39, 22.51], [1.86, 10.35, 20.47], [3.2, 12.44, 29.28], [4.51, 11.67, 26.96], [3.2, 12.44, 24.73], [4.49, 11.69, 22.46], [3.16, 12.65, 20.46], [4.51, 10.08, 29.28], [0.57, 9.31, 26.96], [4.51, 10.08, 24.73], [0.51, 9.39, 22.46], [3.14, 8.22, 20.25]], "relaxed_positions_A": [[4.61, 0.22, 6.56], [2.28, 1.58, 7.38], [2.9, 5.12, 6.8], [4.88, 2.19, 7.81], [0.79, 5.46, 8.22], [3.47, 6.88, 8.77], [3.39, 3.84, 8.85], [3.47, 0.84, 9.78], [0.92, 2.87, 9.85], [4.76, 5.35, 10.78], [2.14, 5.42, 10.81], [0.95, 0.83, 11.64], [3.4, 2.9, 11.76], [0.77, 6.97, 12.68], [0.86, 3.84, 12.8], [3.46, 5.56, 13.43], [4.81, 1.75, 13.47], [0.55, 5.42, 14.56], [1.79, 1.68, 14.67], [4.41, 3.37, 15.27], [4.45, 0.28, 15.43], [1.85, 4.28, 16.31], [4.34, 6.38, 16.25], [3.11, 1.82, 17.38], [0.5, 1.85, 17.43], [4.44, 4.32, 18.05], [1.82, 6.33, 18.16], [1.84, 3.54, 19.33], [1.98, 7.3, 6.56], [4.91, 8.66, 7.38], [0.27, 12.2, 6.8], [2.25, 9.27, 7.81], [3.42, 12.54, 8.22], [0.84, 13.96, 8.77], [0.76, 10.92, 8.85], [0.85, 7.92, 9.78], [3.55, 9.95, 9.85], [2.14, 12.43, 10.78], [4.77, 12.5, 10.81], [3.58, 7.91, 11.64], [0.78, 9.98, 11.76], [3.4, 14.05, 12.68], [3.49, 10.92, 12.8], [0.83, 12.64, 13.43], [2.18, 8.84, 13.47], [3.16, 12.51, 14.58], [4.43, 8.78, 14.66], [1.78, 10.46, 15.27], [1.83, 7.37, 15.41], [4.49, 11.37, 16.33], [1.7, 13.45, 16.28], [0.49, 8.9, 17.37], [3.13, 8.93, 17.41], [1.81, 11.41, 18.09], [4.45, 13.4, 18.21], [4.47, 10.54, 19.35], [0.55, 7.7, 29.38], [1.86, 6.93, 27.07], [0.55, 7.69, 24.83], [1.85, 6.93, 22.49], [4.46, 6.92, 18.75], [1.86, 5.34, 29.38], [3.18, 4.57, 27.07], [1.87, 5.33, 24.83], [3.18, 4.43, 22.65], [0.53, 5.62, 20.45], [3.18, 7.7, 29.38], [4.49, 6.93, 27.07], [3.18, 7.69, 24.83], [4.48, 6.91, 22.44], [0.61, 8.19, 20.22], [4.49, 5.34, 29.38], [0.55, 4.57, 27.07], [4.49, 5.33, 24.83], [0.58, 4.42, 22.64], [3.13, 5.62, 20.46], [0.55, 2.98, 29.38], [1.86, 2.21, 27.07], [0.55, 2.97, 24.83], [1.89, 2.16, 22.27], [4.48, 3.38, 20.5], [1.86, 0.62, 29.38], [3.18, 14.01, 27.07], [1.87, 0.61, 24.83], [3.17, 14.04, 22.66], [1.83, 13.99, 18.82], [3.18, 2.98, 29.38], [4.49, 2.21, 27.07], [3.18, 2.97, 24.83], [4.51, 2.07, 22.64], [3.25, 1.19, 20.23], [4.49, 0.62, 29.38], [0.55, 14.01, 27.07], [4.49, 0.61, 24.83], [0.57, 14.03, 22.67], [0.48, 1.19, 20.3], [0.55, 12.42, 29.38], [1.86, 11.65, 27.07], [0.55, 12.41, 24.83], [1.86, 11.73, 22.67], [0.52, 12.61, 20.51], [1.86, 10.06, 29.38], [3.18, 9.29, 27.07], [1.87, 10.05, 24.83], [3.19, 9.36, 22.54], [1.86, 10.31, 20.47], [3.18, 12.42, 29.38], [4.49, 11.65, 27.07], [3.18, 12.41, 24.83], [4.48, 11.66, 22.54], [3.16, 12.61, 20.51], [4.49, 10.06, 29.38], [0.55, 9.29, 27.07], [4.49, 10.05, 24.83], [0.51, 9.35, 22.51], [3.13, 8.19, 20.27]], "largest_force_eV_per_A": 0.055}, "notes_on_the_results": {"warnings": ["The joined cell has rearranged, moving an atom of Zn in Zn by 2.6 Å, and another search could end elsewhere.", "The crystals have begun to react or mix, and the values include that. These atoms have lost at least half of their shortest bonds to their own crystal, and are bonded to the other: 2 Zn of Zn (from Zn to Ta)."]}, "run_times": ["structure search with the learned potential PET-MAD and D3 (116 atoms): 220 s on 16 vCPUs (Intel Xeon).", "r²SCAN+rVV10 relaxation of a slab in our DFT code, 3 runs (56 to 116 atoms): 56 to 258 s each on 16 vCPUs (AMD EPYC).", "r²SCAN+rVV10 single point of a slab in our DFT code, 3 runs (56 to 116 atoms): 20 to 122 s each on 16 vCPUs (AMD EPYC)."]}